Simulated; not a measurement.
{"formula": "CaYAl4", "space_group": "F-43m", "property": "electric field gradients and quadrupole couplings", "method": {"name": "r²SCAN", "program": "dft", "known_error": "In our tests on 74 crystals, 83 quadrupole couplings of various elements lay typically 10% from the measured ones, and within 25% four times in five, though small ones can be far off."}, "notes": ["The gradients are for atoms at rest. Vzz is the tensor's principal value of largest size. A coupling is the size of eQVzz/h, for the isotope's tabulated quadrupole moment Q (Stone, IAEA, INDC(NDS)-0833, 2021)."], "structure": {"cell": {"a": 7.909}, "sites": [["Ca", "4a", 0, 0, 0], ["Y", "4c", 0.25, 0.25, 0.25], ["Al", "16e", 0.6247, 0.6247, 0.6247]], "relaxed_in": "r²SCAN", "starting_structure": "a calculated one, made by putting other elements into a structure from the Materials Project or the Crystallography Open Database and relaxing it with the learned potential PET-OMat"}, "values": {"sites": {"Ca": {"Vzz_1e21_V_per_m2": 0.0}, "Y": {"Vzz_1e21_V_per_m2": 0.0}, "Al": {"Vzz_1e21_V_per_m2": 0.96, "asymmetry": 0.0, "Vzz_axis": "along ⟨111⟩", "isotope": "27Al", "quadrupole_coupling_size_MHz": 3.42, "highest_NQR_line_MHz": 1.02}}}, "ground_state": {"method": "r²SCAN", "program": "dft", "energy_above_hull_meV_per_atom": 17, "magnetic_order": "none"}, "notes_on_the_results": {"notes": ["Among the atoms of Al, Vzz lies along 4 different directions.", "By Löwdin's projections, Al's p orbital along the axis of Vzz holds 0.66 electrons, and the two across it 0.84 each on average. These counts move charge from anions to cations, so they compare only between sites with like neighbours, and to about 0.03 electron. In our tests an imbalance of under 0.2 electron followed the gradient poorly."]}, "run_times": {"this_property": ["r²SCAN single point with electric field gradients, 2 runs (6 atoms): 8 s (12×12×12 k-mesh) and 11 s (15×15×15 k-mesh) on 4 vCPUs (AMD EPYC).", "r²SCAN single point (6 atoms, 9×9×9 k-mesh): 8 s on 4 vCPUs (AMD EPYC).", "Together these used 1.8 vCPU-minutes."]}}